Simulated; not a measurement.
{"formula": "Cs2Sc2PaTe6", "space_group": "C2/m", "property": "Bader charges", "method": {"name": "r²SCAN+rVV10, with Bader's analysis of the density", "program": "our DFT code", "known_error": "In our tests on over 100 crystals, our DFT code's and VASP's mean charges of an element differed by 0.01 e in the median, and by about 0.3 e at most, in perchlorates, where our DFT code's match a calculation with all the electrons."}, "notes": ["A Bader charge is not an oxidation state: in a salt it's usually smaller, and in an alloy it also counts how the atoms share the space.", "Our own script averages the atoms' charges, and gives any maximum of the density on a bond between two like atoms of a non-metal or metalloid to those atoms.", "The values leave out spin–orbit coupling.", "The remaining notes are on the crystal's structure and ground state.", "Few compounds of Pa have been made, so a missing competing phase is likelier than usual.", "A partly filled 5f shell has several states in r²SCAN, and a calculation can end in one that is up to 0.1 eV per atom above the lowest, with another gap and another ranking of the magnetic orders.", "With moments on an open 5f shell, the gap in r²SCAN+rVV10 was typically one to two thirds of HSE06's in our tests, both without spin–orbit coupling, which may narrow them.", "With spin–orbit coupling a gap in r²SCAN+rVV10 is usually too narrow, so it needn't be nearer the real one than the gap without.", "r²SCAN+rVV10 can choose the wrong magnetic order, or give one to a crystal that really has none."], "caution": "The crystal's structure or ground state is in some doubt; see the notes after the results.", "structure": {"cell": {"a": 7.429, "b": 12.929, "c": 9.363, "beta": 104.87}, "sites": [["Cs", "4g", 0, 0.1626, 0], ["Sc", "4h", 0, 0.3326, 0.5], ["Pa", "2c", 0, 0, 0.5], ["Te", "4i", 0.2892, 0, 0.3142], ["Te", "8j", 0.2343, 0.172, 0.6857]], "relaxed_in": "r²SCAN+rVV10", "starting_structure": "a calculated one from the Alexandria database"}, "values": {"mean_charges_e": {"Cs": 0.78, "Sc": 1.71, "Pa": 1.92, "Te": -1.15}, "mean_basin_volumes_Å3": {"Cs": 40.0, "Sc": 12.1, "Pa": 23.1, "Te": 47.5}}, "ground_state": {"method": "r²SCAN+rVV10", "program": "our DFT code", "energy_above_hull_meV_per_atom": 7, "magnetic_order": "ferromagnetic", "kind_of_order_is_decided_in_this_method": false}, "notes_on_the_results": {"notes": ["The basins leave out 5% of the cell, where the density is under 0.001 electrons per bohr³.", "The remaining notes are on the crystal's structure and ground state.", "The ground state's moments on protactinium are the spins alone, without the orbital moments that spin–orbit coupling brings. The real moments on protactinium, and their order, may be quite different, or they may vanish.", "The magnetic order is undecided, since the lowest states are too close to rank with confidence."]}, "run_times": {"this_property": ["Our DFT code, r²SCAN+rVV10 single point with Bader charges (11 atoms, 80 k-points, spin-polarised): 81 s on 16 vCPUs (Intel Xeon)."]}}